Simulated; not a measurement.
{"formula": "Li4Sr3Si2N6", "space_group": "C2/m", "property": "Seebeck coefficient against doping and temperature", "of": {"carriers": "holes"}, "method": {"name": "Boltzmann equation at a constant relaxation time, on r²SCAN's bands with spin–orbit coupling", "program": "The DFT code and BoltzTraP2 26.3.1", "known_error": "In our only tests with gaps over 1 eV in r²SCAN, on three oxides and TiCoSb, whose gaps reach 2.2 eV, it fell short of all 14 measured coefficients, typically by a third."}, "notes": ["BoltzTraP2 interpolated the bands from 387 k-points that symmetry leaves distinct, and misses further points near the edges by about 1 meV.", "Each mass is that of one parabolic band with as many holes and the same conductivity or Seebeck coefficient.", "The values without an axis are for grains of all orientations side by side. In so low a symmetry the axes are the conductivity's principal ones, which are found anew at each doping and temperature.", "While one sign of carrier conducts, the coefficient depends on how the relaxation time changes with energy, and not on its length. The second set of values has scattering in proportion to the density of states, which in doped crystals missed measurements by more, nearly always falling short, and sometimes had the wrong sign.", "The highest power factor is sought among the dopings of 10¹⁷ to 10²¹ per cm³ that give the coefficient the carriers' own sign, and leave the Fermi level within 0.5 eV of the gap.", "Doping only moves the Fermi level in the static crystal's bands, which is crude at 10²¹ per cm³. Phonon drag and polarons are left out, and whether the crystal can be so doped or so heated isn't calculated.", "The remaining notes are on the crystal's structure and ground state.", "The gap in r²SCAN is typically 20 to 30% too narrow, by our tests."], "structure": {"cell": {"a": 6.116, "b": 9.649, "c": 6.193, "beta": 89.73}, "sites": [["Li", "8j", 0.1382, 0.324, 0.1206], ["Sr", "2a", 0, 0, 0], ["Sr", "4h", 0, 0.1919, 0.5], ["Si", "4i", 0.39, 0, 0.3277], ["N", "4i", 0.3185, 0, 0.6212], ["N", "8j", 0.1991, 0.3499, 0.7956]], "relaxed_in": "r²SCAN", "starting_structure": "a calculated one from the Materials Project"}, "values": {"net_doping_per_cm3": [1e+18, 1e+19, 1e+20, 1e+21], "seebeck_coefficient_microvolt_per_K": {"300 K": [585, 387, 194, 47], "600 K": [660, 462, 266, 94], "900 K": [708, 510, 313, 131]}, "seebeck_coefficient_with_scattering_by_density_of_states_microvolt_per_K": {"300 K": [551, 354, 167, 21], "600 K": [623, 425, 229, 45], "900 K": [662, 463, 266, 73]}, "seebeck_coefficient_by_axis_microvolt_per_K": {"best conducting": {"300 K": [584, 386, 192, 46], "600 K": [657, 459, 262, 87], "900 K": [701, 503, 306, 120]}, "second": {"300 K": [586, 388, 194, 46], "600 K": [658, 460, 264, 87], "900 K": [702, 504, 307, 121]}, "third": {"300 K": [604, 406, 217, 81], "600 K": [724, 526, 333, 181], "900 K": [807, 609, 413, 231]}}, "conductivity_over_relaxation_time_1e18_per_ohm_m_s": {"300 K": [0.031, 0.31, 3.0, 25], "600 K": [0.028, 0.28, 2.7, 23], "900 K": [0.024, 0.24, 2.3, 19]}, "conductivity_over_relaxation_time_by_axis_1e18_per_ohm_m_s": {"best conducting": {"300 K": [0.048, 0.48, 4.7, 38], "600 K": [0.043, 0.43, 4.2, 34], "900 K": [0.036, 0.36, 3.5, 28]}, "second": {"300 K": [0.041, 0.41, 4.0, 33], "600 K": [0.037, 0.37, 3.6, 29], "900 K": [0.031, 0.31, 3.0, 25]}, "third": {"300 K": [0.0029, 0.029, 0.3, 3.9], "600 K": [0.0035, 0.035, 0.36, 4.7], "900 K": [0.0045, 0.045, 0.46, 5.5]}}, "fermi_level_below_the_valence_band_top_eV": {"300 K": [-0.12, -0.05, 0.01, 0.17], "600 K": [-0.28, -0.16, -0.04, 0.15], "900 K": [-0.47, -0.29, -0.11, 0.12]}, "conductivity_mass_in_electron_masses": {"300 K": [0.92, 0.92, 0.94, 1.1], "600 K": [1.0, 1.0, 1.0, 1.2], "900 K": [1.2, 1.2, 1.2, 1.5]}, "seebeck_mass_in_electron_masses": {"300 K": [2.0, 2.0, 2.0, 1.6], "600 K": [1.8, 1.8, 1.8, 1.7], "900 K": [1.8, 1.8, 1.7, 1.7]}, "highest_power_factor_over_relaxation_time_1e10_W_per_m_K2_s": {"300 K": 12, "600 K": 25, "900 K": 35}, "doping_at_that_power_factor_per_cm3": {"300 K": 2e+20, "600 K": 4e+20, "900 K": 6e+20}, "seebeck_coefficient_at_that_power_factor_microvolt_per_K": {"300 K": 158, "600 K": 164, "900 K": 170}, "gap_of_these_bands_eV": 2.54}, "ground_state": {"method": "r²SCAN", "program": "dft", "energy_above_hull_meV_per_atom": 0, "magnetic_order": "none"}, "notes_on_the_results": {"notes": ["The bands have a gap of 2.54 eV, against a gap of 2.54 eV without spin–orbit coupling.", "Within 0.3 eV of their top, the valence bands have maxima at a point near k = (0.19, 1, −0.3) (2 valleys) and at the zone-boundary point k = (0, 1, 0) (one valley, 0.28 eV lower). Here k is in the reciprocal axes of the conventional cell. Valleys with a barrier of under 15 meV between them count as one."]}, "run_times": {"this_property": ["r²SCAN+SOC single point with band energies, 3 runs (15 atoms, 48 k-points): from 14 s (bands at 63 k-points) to 28 s (bands at 157 k-points) on 16 vCPUs (AMD EPYC), summing to 64 s.", "BoltzTraP2, band interpolation and Boltzmann transport (15 atoms, 9 bands, 387 irreducible k-points): 7 s on 4 vCPUs (AMD EPYC).", "BoltzTraP2, band interpolation and search for valleys (15 atoms, 9 bands, 387 irreducible k-points): 4 s on 4 vCPUs (AMD EPYC).", "Together these used 18 vCPU-minutes."]}}